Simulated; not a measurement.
{"subject": "Segregation of Cl in place of Al to the coincidence interface of Al3Sc(111) with Si-terminated 3C-SiC(111)", "series": ["Guests in place of Al at the coincidence interface of Al3Sc(111) with Si-terminated 3C-SiC(111), in which the guest changes", "Cl in place of Al at the interfaces of Al3Sc (L12), in which the other material or the faces that meet changes"], "method": "Plane-wave PAW r²SCAN, at a cutoff of 390 eV, with no spin–orbit coupling, zero-point energy or entropy. The periodic cell has 200 sites and one guest for every 1.16 nm² of the interface, 11.6 Å from its images. Its size is fixed, and its second interface, whose atoms are held, is 14.0 Å away across the Al3Sc. The learned potential PET-MAD proposed forms at the interface from 54 starts. r²SCAN relaxed 6 of those forms, mostly the likeliest to be lowest. The perfect crystal, in a cell of 108 sites, was searched likewise. Throughout, the perfect crystal included, the guest replaces one Al atom. It may prefer another sort of site, which isn't compared here. A guest beside a vacancy wasn't tried, and a large one may lie lower there. Nor was it tried on the sites of the SiC or inside that, where it may lie lower. Relaxations ran to 0.015 eV/Å, looser than the program's default, on 4 k-points with a Gaussian smearing of 0.25 eV. Each energy is a single point on 20 k-points, at a smearing of 0.15 eV, with a search for lower electronic states, extrapolated to no smearing. In those the program solves a few k-points and interpolates to the rest, which isn't its default, and the search's trials take a coarser mesh. The other cells' meshes are about as dense. The other methods are such single points on r²SCAN's lowest structures, scaled to their own volume of Al3Sc: PBEsol (390 eV, lengths × 0.9961) and RPBE (390 eV, lengths × 1.0128). Neighbours are an element's atoms up to 1.25 times as far as its nearest. A segregation energy is a form's energy less that of the guest's lowest form in the perfect crystal, so a negative one means that the interface binds it. Whether the guest would dissolve or precipitate isn't tested.", "known_errors": "In our tests on 6 cases at interfaces, twice the area moved the lowest segregation energy by 0.04 eV on average (8% of the mean size, and at most 0.11 eV), and the change in the work of separation by 0.07 eV on average (8% of the mean size, and at most 0.18 eV). Harder searches on other potentials found a form over 0.05 eV lower, in the bulk or at the interface, in none of 20 random cases, and on the faces in 4 of 20. None of those tests had a compound wire or SiO2. ", "lab_check": "Too few measurements could be compared to pass or fail our segregation energies at interfaces. Against the only one, a loosely measured enthalpy at Al's interface with Al₂O₃, r²SCAN bound the guest too weakly, by 57% of the measured size.", "clean_interface": {"method": "r²SCAN", "surface_cells_of_wire_and_partner": [4, 13], "angle_between_their_shortest_lattice_vectors_deg": 13.9, "wire_strain_percent": 0, "partner_principal_strains_percent": [4.1, 4.1], "wire_thickness_A": 14.0, "partner_thickness_A": 10.4, "wire_atoms_in_a_full_layer": 16, "wire_atoms_added_at_the_interface": 0, "wires_outer_layers": [{"atoms": 16, "spacing_from_the_partners_first_layer_A": 2.46}], "pairs_across_the_interface": {"Al-C": {"shortest_A": 3.12}, "Al-Si": {"shortest_A": 2.53, "within_2.78_A": {"pairs_per_nm2": 7.8, "mean_A": 2.61}}, "Sc-C": {"shortest_A": 3.06}, "Sc-Si": {"shortest_A": 2.69, "within_3.37_A": {"pairs_per_nm2": 6.1, "mean_A": 2.88}}}, "work_of_separation_J_m2": 2.43, "work_of_parting_one_layer_within_the_wire_J_m2": 2.27, "found_by": "learned potentials' searches over translations and the number of the wire's formula units, with the lowest forms relaxed in r²SCAN. The orientation and termination were chosen, and the interface was kept sharp."}, "in_the_perfect_crystal": [{"form": "in place of Al", "r²SCAN": {"site_without_the_guest": {"neighbours": "4 Sc at a mean 2.89 Å and 8 Al at a mean 2.89 Å", "Voronoi_volume_A3": 17.1}, "guest_off_that_site_A": 0.39, "guest_to_neighbours_A": {"Al": [2.73, 2.76, 2.87, 2.88, 3.19, 3.21, 3.28, 3.29], "Sc": [2.74, 2.84, 2.89, 3.0]}, "guest_Voronoi_volume_A3": 18.1, "largest_move_of_the_host_A": 0.17, "guest_Bader_charge_e": -1.0, "guest_Hirshfeld_moment_muB": 0.0}, "PBEsol": {"guest_Hirshfeld_moment_muB": 0.0}, "RPBE": {"guest_Hirshfeld_moment_muB": 0.0}}], "at_the_interface": [{"form": "in place of Al, 0.7 Å from the plane", "such_places_per_nm2": 2.59, "r²SCAN": {"site_without_the_guest": {"neighbours": "1 Si at a mean 2.58 Å, 3 Sc at a mean 2.88 Å, 6 Al at a mean 2.90 Å and 3 C at a mean 3.68 Å", "Voronoi_volume_A3": 17.7}, "guest_off_that_site_A": 0.75, "guest_to_neighbours_A": {"Si": [2.2], "Al": [2.7, 2.87, 3.37], "Sc": [2.84, 2.87]}, "guest_Voronoi_volume_A3": 19.7, "largest_move_of_the_host_A": 0.3, "guest_Bader_charge_e": -0.97, "guest_Hirshfeld_moment_muB": 0.0, "segregation_energy_eV": -1.74}, "PBEsol": {"guest_Hirshfeld_moment_muB": 0.0}, "RPBE": {"guest_Hirshfeld_moment_muB": 0.0}}, {"form": "in place of Al, 0.7 Å from the plane", "such_places_per_nm2": 2.59, "r²SCAN": {"site_without_the_guest": {"neighbours": "1 Si at a mean 2.53 Å, 6 Al at a mean 2.90 Å, 3 Sc at a mean 2.93 Å and 3 C at a mean 3.64 Å", "Voronoi_volume_A3": 17.9}, "guest_off_that_site_A": 0.65, "guest_to_neighbours_A": {"Si": [2.19], "Al": [2.79, 3.06, 3.32, 3.38, 3.47], "Sc": [2.86, 3.08, 3.16]}, "guest_Voronoi_volume_A3": 19.9, "largest_move_of_the_host_A": 0.32, "guest_Bader_charge_e": -0.95, "guest_Hirshfeld_moment_muB": 0.0, "segregation_energy_eV": -1.59}}, {"form": "in place of Al, 1.2 Å from the plane", "such_places_per_nm2": 2.59, "r²SCAN": {"site_without_the_guest": {"neighbours": "3 Si at a mean 3.11 Å, 6 Al at a mean 2.89 Å, 3 Sc at a mean 2.91 Å and 1 C at a mean 3.12 Å", "Voronoi_volume_A3": 17.8}, "guest_off_that_site_A": 0.49, "guest_to_neighbours_A": {"Sc": [2.58, 2.69, 3.01], "Al": [2.71, 2.87, 2.9, 3.0, 3.13, 3.29], "Si": [3.29, 3.4, 3.52], "C": [3.4]}, "guest_Voronoi_volume_A3": 18.8, "largest_move_of_the_host_A": 0.32, "guest_Bader_charge_e": -0.96, "guest_Hirshfeld_moment_muB": 0.0, "segregation_energy_eV": -1.51}}, {"form": "in place of Al, 1.2 Å from the plane (the roomiest site)", "such_places_per_nm2": 2.59, "r²SCAN": {"site_without_the_guest": {"neighbours": "3 Si at a mean 3.13 Å, 3 Sc at a mean 2.90 Å, 6 Al at a mean 2.90 Å and 4 C at a mean 3.80 Å", "Voronoi_volume_A3": 17.9}, "guest_off_that_site_A": 0.5, "guest_to_neighbours_A": {"Sc": [2.72, 2.75, 2.83], "Al": [2.79, 2.81, 2.85, 3.02, 3.18, 3.2], "Si": [3.19, 3.28, 3.68], "C": [3.57, 3.99, 3.99]}, "guest_Voronoi_volume_A3": 18.7, "largest_move_of_the_host_A": 0.39, "guest_Bader_charge_e": -0.95, "guest_Hirshfeld_moment_muB": 0.0, "segregation_energy_eV": -1.3}}, {"form": "in place of Al, 3.7 Å from the plane (the tightest site)", "such_places_per_nm2": 2.59, "r²SCAN": {"site_without_the_guest": {"neighbours": "4 Sc at a mean 2.84 Å and 8 Al at a mean 2.91 Å", "Voronoi_volume_A3": 16.9}, "guest_to_neighbours_A": {"Sc": [2.63, 2.7, 2.78, 2.86], "Al": [2.8, 2.86, 2.92, 2.92, 3.19, 3.2, 3.21, 3.32]}, "guest_Voronoi_volume_A3": 17.6, "largest_move_of_the_host_A": 0.21, "guest_Bader_charge_e": -1.0, "guest_Hirshfeld_moment_muB": 0.0, "segregation_energy_eV": -0.7}}, {"form": "in place of Al, 2.9 Å from the plane", "such_places_per_nm2": 2.59, "r²SCAN": {"site_without_the_guest": {"neighbours": "8 Al at a mean 2.90 Å and 4 Sc at a mean 2.90 Å", "Voronoi_volume_A3": 17.2}, "guest_off_that_site_A": 0.79, "guest_to_neighbours_A": {"Al": [2.49, 2.76, 2.95, 3.03], "Sc": [2.59, 2.65]}, "guest_Voronoi_volume_A3": 18.7, "largest_move_of_the_host_A": 0.4, "guest_Bader_charge_e": -1.03, "guest_Hirshfeld_moment_muB": 0.0, "segregation_energy_eV": -0.45}}], "lowest_form": {"segregation_energy_eV": {"r²SCAN": -1.74, "PBEsol": -1.34, "RPBE": -1.42}, "agreement": "The methods agree on the sign. In r²SCAN, PBEsol and RPBE the interface binds the guest. They span 0.40 eV, or 23% of the largest."}, "cohesion": {"method": "The cell is parted between its two materials by 13 Å of vacuum, with a dipole correction, and relaxed. The change in the work of separation is the guest's energy on the faces less that in its lowest form at the interface (Rice and Wang's measure), so a positive one strengthens it and a negative one embrittles it. This is ideal brittle parting, with no plasticity, and it matters only as far as the guest gathers there. r²SCAN relaxed 3 of the potential's forms on the faces. The two materials stay joined at the cell's second interface.", "lab_check": "This sort missed its lab check, of the sign of a guest's effect on adhesion. With the guest in the lowest form that counted on either face, r²SCAN (in some cases r²SCAN+rVV10) had the right sign in 12 of 13 cases where it lowers a measured adhesion, and in 6 of 11 where it raises one (3 of 11 before we found values on oxides' faces unsound, and stopped counting them). With the guest kept on the wire's face those were 9 of 13 and 9 of 11. Most of the measurements are loose, and a bare face can be far more reactive than a real one.", "doubts": ["Some of these results are doubtful; see the notes after them."], "with_the_guest_on_the_face_of_the_wire": {"form": "1.7 Å beyond the outermost plane of the face of Al3Sc, with one Al site left empty 2.7 Å away", "r²SCAN": {"site_without_the_guest": {"neighbours": "6 Al at a mean 2.91 Å and 3 Sc at a mean 2.94 Å"}, "guest_off_that_site_A": 2.67, "guest_to_neighbours_A": {"Al": [2.34], "Sc": [2.47]}, "largest_move_of_the_host_A": 0.24, "guest_Bader_charge_e": -0.84, "guest_Hirshfeld_moment_muB": 0.0, "change_in_work_function_eV": -0.07, "segregation_energy_eV": -3.37}, "PBEsol": {"guest_Hirshfeld_moment_muB": 0.0}, "RPBE": {"guest_Hirshfeld_moment_muB": 0.0}, "change_in_work_of_separation_eV_per_guest": {"r²SCAN": -1.63, "PBEsol": -1.49, "RPBE": -1.62}, "at_this_coverage": {"r²SCAN": {"J_m2": -0.23, "percent_of_the_clean_work": -9.3}}, "agreement": "The methods agree on the sign. In r²SCAN, PBEsol and RPBE it lowers the work of this parting, which isn't the easiest. They span 0.14 eV, or 9% of the largest."}, "with_the_guest_on_the_face_of_the_other_material": {"form": "2.1 Å beyond the outermost plane of the face of SiC, with one Al site left empty on the other face", "r²SCAN": {"site_without_the_guest": {"neighbours": "6 Al at a mean 2.91 Å and 3 Sc at a mean 2.94 Å"}, "guest_to_neighbours_A": {"Si": [2.07]}, "largest_move_of_the_host_A": 0.21, "guest_Bader_charge_e": -0.8, "guest_Hirshfeld_moment_muB": 0.07, "change_in_work_function_eV": 0.1, "segregation_energy_eV": -3.64}, "PBEsol": {"guest_Hirshfeld_moment_muB": 0.08}, "RPBE": {"guest_Hirshfeld_moment_muB": 0.0}, "change_in_work_of_separation_eV_per_guest": {"r²SCAN": -1.89}, "at_this_coverage": {"r²SCAN": {"J_m2": -0.26, "percent_of_the_clean_work": -10.8}}}, "notes_on_the_results": {"doubts": ["In r²SCAN, PBEsol and RPBE, on the faces, the cell without the guest is magnetic, and the guest can change its moments.", "The clean Al3Sc parts more easily within itself, so this isn't where the joint would break, and its own atoms may also gain by staying on the other face."]}}, "structure": {"about": "The lowest form at the interface, relaxed in r²SCAN, in Å, from the guest outwards. The interface is normal to z.", "cell": [[11.558, 0.0, 0.0], [-5.779, 10.01, 0.0], [-5.779, 3.337, 24.418]], "atoms": "Cl 0.00 0.00 0.00; Si -0.08 0.16 2.19; Al -1.18 2.36 -0.57; Sc 1.86 2.04 -0.62; Sc -0.85 -2.62 -0.78; Al -2.81 -0.34 -0.49; C 0.35 -1.61 2.60; C 1.23 1.49 2.51; C -1.84 0.70 2.60; Al 0.52 1.34 -3.05; Al -0.92 -1.13 -3.11; Al 2.09 -2.70 -0.58; Al 3.47 -0.28 -0.65; Si 2.10 -2.16 1.91; Si -1.01 -2.90 1.89; Si 3.02 0.95 1.87; Si -3.17 -0.58 1.95; Sc 1.98 -1.12 -3.04; Si -2.24 2.47 1.90; Si 0.79 3.34 1.88; Al -2.42 1.36 -2.89; C 3.45 -0.83 2.52; C -2.78 -2.37 2.59; Sc -3.94 2.35 -0.49; Al 0.62 4.57 -0.58; C -0.98 3.79 2.54; Al 3.40 1.35 -2.94; Al 0.57 -3.58 -2.99; Al -3.67 -2.99 -0.59; Si 0.35 -1.61 4.48; Si 1.25 1.50 4.44; Si -1.87 0.71 4.48; Sc -0.90 3.83 -2.95; Sc -3.80 -1.19 -2.96; Al 2.01 3.83 -2.91; Al -2.32 -3.66 -2.99; C 1.68 -0.30 5.05; C 2.53 -3.95 2.55; C -1.43 -1.09 5.07; Al -2.34 4.86 -0.58; C -0.53 2.00 5.04; Al -5.43 -0.24 -0.59; Sc -0.96 0.54 -5.35; C -4.98 -0.05 2.54; C -4.07 2.98 2.46; C 2.11 4.60 2.55; Si 3.45 -0.82 4.43; Si 5.23 -1.30 1.91; Al 1.96 0.52 -5.36; Al 0.52 -1.98 -5.38; Si -2.77 -2.38 4.46; Al 3.48 -3.62 -2.91; Al 4.89 -1.17 -2.93; Sc 5.07 -2.86 -0.48; Si -0.98 3.80 4.43; Si -5.46 1.72 1.89; Al 0.52 3.00 -5.33; C 0.79 -3.40 5.06; Al -5.25 1.37 -2.93; Al -3.79 3.89 -2.92; Al -2.37 -2.00 -5.36; C 2.58 2.78 5.03; C -3.66 1.22 5.04; Si 2.55 -3.92 4.43; Si 4.28 -4.46 1.89; Al -2.38 3.02 -5.31; Al -3.83 0.52 -5.32; Al 3.42 -1.99 -5.35; Si -4.99 -0.06 4.44; Si -4.09 3.00 4.40; Si 2.12 4.59 4.43; C 3.89 -2.62 5.02; Si -4.59 4.79 1.90; C 5.64 -3.13 2.46; C -2.31 -4.17 5.06; Al 3.42 3.01 -5.33; C -4.56 -1.86 5.04; Al -0.91 -4.49 -5.35; Al -6.74 2.18 -0.60; Si 1.68 -0.29 6.94; C 0.34 5.09 5.02; C -2.77 4.30 5.02; Al -5.20 4.90 -0.59; Si -1.43 -1.09 6.95; Sc 4.85 0.51 -5.28; Sc 1.99 -4.48 -5.29; Si -0.54 2.01 6.93; C -0.11 0.20 7.53; Al 0.52 -0.34 -7.70; Si 0.80 -3.38 6.94; Si 5.66 -3.13 4.41; Al 6.35 -3.69 -2.91; Si 2.58 2.77 6.93; Si -3.65 1.24 6.94; C -7.23 2.25 2.52; Al -0.94 2.17 -7.69; Al -5.26 3.02 -5.32; Al -2.38 -0.32 -7.70; C 2.13 -2.09 7.54; C -0.98 -2.88 7.57; C 3.03 0.97 7.55; C -3.21 -0.58 7.54; C 0.81 3.28 7.51; Sc -6.65 3.88 -2.97; C -2.32 2.52 7.51; Sc 1.94 2.17 -7.73; Sc -0.94 -2.84 -7.73; Si 3.91 -2.62 6.93; Al 3.41 -0.35 -7.69; Al 1.96 -2.86 -7.70; C -6.77 0.46 5.04; C -5.86 3.52 5.03; Al 6.31 -2.00 -5.32; Si 7.45 -3.61 1.91; Si -4.55 -1.86 6.93; Al 4.87 -4.51 -5.32; Si 0.36 5.08 6.92; Si -2.75 4.32 6.92; C -6.34 5.31 2.58; Si -7.20 2.25 4.42; Sc -3.82 2.18 -7.71; Si -7.68 4.08 1.92; Al -7.99 4.66 -0.52; C 5.25 -1.33 7.55; C -4.07 -3.65 7.53; Al 4.83 2.17 -7.67; Al 0.50 -5.35 -7.67; Si -6.32 5.33 4.45; Si -0.11 0.22 9.42; C -5.43 1.75 7.55; C -1.42 5.61 7.51; Sc 4.86 -2.85 -7.71; Si -6.76 0.46 6.94; Si -5.85 3.54 6.93; Si 2.17 -2.12 9.42; Al 6.29 -0.32 -7.67; Si -0.97 -2.87 9.46; Al 3.39 -5.34 -7.68; Si -3.19 -0.52 9.42; Si 3.00 0.96 9.45; Si 0.77 3.27 9.41; Si -2.31 2.57 9.41; C -4.53 4.84 7.53; Al -0.92 -1.15 -10.02; C 1.21 1.46 9.99; Al 0.50 1.29 -10.09; C -1.90 0.75 10.00; C 0.33 -1.56 10.11; Sc 1.98 -1.27 -10.07; Sc 7.75 -4.51 -5.29; Al -2.37 1.36 -10.08; Al 3.36 1.27 -10.01; C -0.97 3.81 9.93; Al 0.51 -3.74 -10.01; C 3.50 -0.85 10.11; C -2.75 -2.39 10.11; Si -4.07 -3.67 9.42; Si -1.37 5.58 9.41; Si -5.42 1.79 9.45; Al 4.88 -1.18 -10.01; C -4.09 3.10 9.99; C -4.95 0.00 10.11; Al 7.73 -2.83 -7.68; Al 3.40 -3.74 -10.07; Al 6.29 -5.34 -7.69; Si -6.27 -1.34 9.45; C -7.62 4.06 7.54; Si -4.50 4.86 9.42; Al 6.25 1.37 -10.02; C 5.76 -3.14 9.99; Al 1.91 -6.18 -10.08; Al -0.82 -1.24 12.01; Al 0.70 1.48 11.99; C -3.15 6.14 10.00; Si -8.08 5.85 6.94; Sc 1.93 -1.11 12.02; Al -2.15 1.15 12.02; Al 6.29 -3.66 -10.08; C -7.24 2.26 10.11; Sc -3.94 -1.24 12.02; Sc 4.83 -6.19 -10.04; Sc -0.97 3.81 12.13; Sc 7.76 -1.10 -10.07; Si -7.67 4.05 9.42; C -6.27 5.37 10.11; Al -3.82 3.53 11.99; Al 9.16 -5.34 -7.68; Al -5.31 1.10 12.11; Al -2.67 6.16 12.02; Al -6.93 -1.09 12.11; Al 9.11 -3.68 -10.01; Al 7.66 -6.18 -10.08; Sc -6.68 3.76 12.02; C -9.42 4.53 10.00; Al -5.42 6.20 12.01; Al -8.01 1.41 12.11; Sc 10.51 -6.19 -10.07; Al -8.23 6.46 12.01; Al -9.64 4.11 12.02; Al -11.34 6.42 11.99"}, "run_times": ["relaxations with the learned potential PET-MAD, which propose the guest's sites, 3 runs (108 to 200 atoms): 148 to 344 s each on 16 vCPUs (AMD EPYC, Intel Xeon).", "r²SCAN relaxation, 10 runs (108 to 200 atoms): 45 to 651 s each on 8 vCPUs (AMD EPYC, Intel Xeon).", "r²SCAN single point, with a search for lower electronic states, in the DFT code, 2 runs (108 atoms): 245 to 621 s each on 8 vCPUs (AMD EPYC, Intel Xeon).", "PBEsol stresses of the perfect crystal, for its lattice, in the DFT code (4 atoms): 5 s on 16 vCPUs (AMD EPYC).", "PBEsol single point, with a search for lower electronic states, in the DFT code, 2 runs (108 atoms): 123 to 150 s each on 8 vCPUs (AMD EPYC, Intel Xeon).", "RPBE stresses of the perfect crystal, for its lattice, in the DFT code (4 atoms): 5 s on 16 vCPUs (AMD EPYC).", "RPBE single point, with a search for lower electronic states, in the DFT code, 2 runs (108 atoms): 88 to 108 s each on 8 vCPUs (AMD EPYC).", "r²SCAN single point, with a search for lower electronic states, in the DFT code, 3 runs (200 atoms): 25 to 62 s each on one H200.", "r²SCAN single point, with a search for lower electronic states, in the DFT code, 6 runs (200 atoms): 404 to 755 s each on 16 vCPUs (AMD EPYC, Intel Xeon).", "PBEsol single point, with a search for lower electronic states, in the DFT code (200 atoms): 823 s on 16 vCPUs (Intel Xeon).", "PBEsol single point, with a search for lower electronic states, in the DFT code, 2 runs (200 atoms): 20 s each on one H200.", "RPBE single point, with a search for lower electronic states, in the DFT code (200 atoms): 305 s on 16 vCPUs (AMD EPYC).", "RPBE single point, with a search for lower electronic states, in the DFT code, 2 runs (200 atoms): 20 to 24 s each on one H200.", "r²SCAN relaxation, in which at least one calculation stopped for want of memory, 8 runs: 440 to 1,246 s each on 8 vCPUs (AMD EPYC, Intel Xeon).", "r²SCAN relaxation, 2 runs (200 atoms): 13 to 16 s each on one H200.", "r²SCAN relaxation, 4 runs (200 atoms): 387 to 954 s each on 16 vCPUs (AMD EPYC, Intel Xeon).", "r²SCAN single point, with a search for lower electronic states, in the DFT code, 4 runs (200 atoms): 27 to 58 s each on one H100.", "r²SCAN relaxation, 2 runs (200 atoms): 16 to 20 s each on one H100.", "PBEsol single point, with a search for lower electronic states, in the DFT code, 2 runs (200 atoms): 21 to 47 s each on one H100.", "RPBE single point, with a search for lower electronic states, in the DFT code, 2 runs (200 atoms): 22 to 50 s each on one H100."]}